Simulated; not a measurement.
{"formula": "MgPt7In2P2", "space_group": "I4/mmm", "property": "plasma frequency and Fermi velocity", "method": {"name": "r²SCAN", "program": "The DFT code and BoltzTraP2 26.3.1", "known_error": "In our tests on 28 metals, its plasma frequencies missed the measured ones by 13% in the median and were mostly too high, most of all in the magnets Fe and FeSn, at 1.7 and 2.6 times the measured."}, "notes": ["BoltzTraP2 interpolated the bands from 1596 irreducible k-points. The sums over the Fermi surface are at 300 K, without spin–orbit coupling. The plasma frequency is Drude's, unscreened. All electrons are taken to have one mean free path λ, which isn't calculated. Correlations that make electrons heavier are left out."], "values": {"plasma_frequency_eV": 3.89, "rms_fermi_velocity_1e5_m_per_s": 5.46, "resistivity_times_mean_free_path_1e-16_ohm_m2": 19.4, "lowest_plasma_frequency_eV": 3.05, "highest_plasma_frequency_eV": 4.25, "resistivity_times_mean_free_path_along_best_axis_1e-16_ohm_m2": 16.5, "resistivity_times_mean_free_path_along_worst_axis_1e-16_ohm_m2": 30.0}, "structure": {"cell": {"a": 3.862, "c": 29.451}, "sites": [["Mg", "2a", 0, 0, 0], ["Pt", "2b", 0, 0, 0.5], ["Pt", "4e", 0, 0, 0.3077], ["Pt", "8g", 0, 0.5, 0.0709], ["In", "4e", 0, 0, 0.2121], ["P", "4e", 0, 0, 0.3846]], "relaxed_in": "r²SCAN", "starting_structure": "a calculated one from the Alexandria database"}, "ground_state": {"method": "r²SCAN", "program": "dft", "energy_above_hull_meV_per_atom": 73, "magnetic_order": "none"}, "notes_on_the_results": {"notes": ["The plasma frequency is 4.25 eV in the ab plane and 3.05 along c, with a root mean square of 3.89. On their own k-mesh, these sums have 0.36 states per eV and atom at the Fermi level.", "The resistivity times λ is 16.5 × 10⁻¹⁶ Ω m² in the ab plane and 30.0 along c, with a harmonic mean of 19.4."]}, "run_times": {"this_property": ["r²SCAN single point with band energies (12 atoms, 200 k-points, bands at 45 k-points): 13 s on 4 vCPUs (AMD EPYC).", "r²SCAN single point with band energies, 9 runs (12 atoms, 200 k-points): from 12 s (bands at 245 k-points) to 31 s (bands at 798 k-points) on 16 vCPUs, summing to 3.2 min.", "BoltzTraP2, band interpolation and Boltzmann transport, 5 runs (12 atoms, 9 bands): from 8 s (45 irreducible k-points) to 29 s (1,596 irreducible k-points) on 4 vCPUs (AMD EPYC), summing to 62 s.", "Together these used 56 vCPU-minutes."]}}